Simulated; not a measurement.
{"formula": "LaAu5Si2", "space_group": "Immm", "property": "relaxed structure and formation energy", "method": {"name": "r²SCAN", "program": "our DFT code", "known_error": "On alloys and other crystals with few anions or none in our tests, it missed measured formation enthalpies by 0.05 eV per atom and volumes by 1.5% on average. Its competing phases and elements may have used any of our builds. Put on one zero, their energies agreed within 0.13 meV per atom in nine of ten, but about one magnetic run in fifty ended in another state."}, "notes": ["A learned potential took the relaxation's first steps, and DFT finished it. No distortion of lower symmetry was looked for, except any that an order of spins or orbitals brings, so the crystal may be unstable against one.", "The values with spin–orbit coupling rest on a further run, with no atom moved. All the others leave it out. In our tests on six compounds, our DFT code and VASP differed by 0.01 eV per atom on average in the coupling's effect on the formation energy.", "The hull is built from a list of measured and predicted phases of these elements, in the same method. Most of those were relaxed by a learned potential and then loosely by DFT, which in a few left the potential's cell as it was.", "In our tests the cohesive energies of 22 transition metals missed by 0.4 eV per atom on average, and a compound carries its elements' errors in proportion.", "The states at the Fermi level are averaged over about 0.1 eV.", "A label such as Au1 counts that element's sites, in the structure's order.", "The formation energy is relative to double hcp La, fcc Au and diamond Si.", "Our list of phases has no other structure of this formula, so none was compared."], "structure": {"cell": {"a": 4.334, "b": 7.145, "c": 10.016}, "sites": [["La", "2a", 0, 0, 0], ["Au", "2d", 0.5, 0, 0.5], ["Au", "8l", 0, 0.2002, 0.3535], ["Si", "4j", 0.5, 0, 0.2543]], "relaxed_in": "r²SCAN", "before_relaxation": {"source": "a calculated one from the Alexandria database", "space_group": "Immm", "cell": {"a": 4.366, "b": 7.214, "c": 10.053}, "sites": [["La", "2a", 0, 0, 0], ["Au", "2d", 0.5, 0, 0.5], ["Au", "8l", 0, 0.201, 0.3542], ["Si", "4j", 0.5, 0, 0.2543]]}}, "values": {"formation_energy_eV_per_atom": -0.431, "energy_above_hull_meV_per_atom": 34, "cohesive_energy_eV_per_atom": 4.23, "band_gap_eV": 0.0, "states_at_fermi_level_per_eV_per_atom": 0.31, "unenhanced_sommerfeld_coefficient_mJ_per_K2_per_mol_of_atoms": 0.74, "density_g_per_cm3": 12.63, "volume_Å3_per_atom": 19.39, "magnetic_order": "none", "formation_energy_with_spin_orbit_eV_per_atom": -0.45, "band_gap_with_spin_orbit_eV": 0.0, "states_at_fermi_level_with_spin_orbit_per_eV_per_atom": 0.32, "dimensions_of_bonding": 3, "is_polar": false, "nearest_neighbours_Å": {"Au–Si": 2.4, "La–Si": 3.34}, "neighbours": {"La": "4 Si at 3.34 Å and 14 Au (8 at 3.38, 2 at 3.57 and 4 at 3.82 Å)", "Au1": "2 Si at 2.46 Å (180° apart), 8 Au at 2.98 Å and 2 La at 3.57 Å", "Au2": "3 Si (1 at 2.40 and 2 at 2.78 Å), 6 Au at 2.86 to 3.08 Å and 3 La (2 at 3.38 and 1 at 3.82 Å)", "Si": "7 Au (2 at 2.40, 1 at 2.46 and 4 at 2.78 Å) and 2 La at 3.34 Å"}, "lowest_mixture_of_other_formulas": [{"formula": "LaAu4Si2", "space_group": "Cmmm", "share_of_atoms": 0.875, "formation_energy_eV_per_atom": -0.531, "structure_is_by_analogy": true}, {"formula": "Au", "share_of_atoms": 0.125}], "energy_above_that_mixture_meV_per_atom": 34}, "notes_on_the_results": {"notes": ["The relaxed crystal is itself among the listed phases, one from Alexandria.", "No lower state came from starting with parallel spins."]}, "run_times": {"relaxation_and_ground_state": ["The learned potential PET-MAD, first guess at the structure, which DFT may not use (8 atoms): 10 s on 4 vCPUs (AMD EPYC).", "Our DFT code, r²SCAN single point, 5 runs (8 atoms): from 13 s (72 k-points, spin-polarised) to 26 s (576 k-points) on 4 vCPUs (AMD EPYC), summing to 93 s.", "Our DFT code, r²SCAN relaxation (8 atoms, 288 k-points, 4 steps): 9 s on 16 vCPUs (AMD EPYC).", "Our DFT code, r²SCAN single point with band energies (8 atoms, 288 k-points, bands at 228 k-points): 12 s on 16 vCPUs (AMD EPYC).", "Our DFT code, r²SCAN single point with density of states (8 atoms, 135 k-points, 1,080-point k-mesh for the density of states): 23 s on 4 vCPUs (AMD EPYC).", "Our DFT code, r²SCAN+SOC single point with density of states (8 atoms, 135 k-points, 1,080-point k-mesh for the density of states): 21 s on 16 vCPUs (Intel Xeon).", "Together these used 20 vCPU-minutes."]}}